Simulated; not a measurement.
{"formula": "SnNb3S6", "space_group": "P6_3/mcm", "property": "Seebeck coefficient against doping and temperature", "of": {"carriers": "electrons"}, "method": {"name": "Boltzmann equation at a constant relaxation time, on HSE06's bands with spin–orbit coupling, as our own script fitted them to its levels and r²SCAN's", "program": "The DFT code and BoltzTraP2 26.3.1", "known_error": "In our tests on five undoped semimetals at 300 K, it had the wrong sign in two, and missed the measured coefficients by 8 to 79 μV/K, while it gave another, Fe₂VAl, a false gap of about 1 eV. In later tests with the DFT code on ScAs and WSi₂, whose bands overlap by over 1 eV, it had the right signs, and missed their small coefficients by up to 7 μV/K. Our only test on a doped crystal whose bands overlap by over 0.1 eV in r²SCAN was Cu₃SbSe₄, which is really a semiconductor, and there it missed measured coefficients by up to 370 μV/K. Our checks add no k-points between the lines that a note describes, so a value can occasionally be off by several times what they show, above all where many bands cross near an edge, as in a supercell."}, "notes": ["Each mass is that of one parabolic band with as many electrons and the same conductivity or Seebeck coefficient. Those are of the electrons alone, and count the undoped crystal's own among them. The Seebeck mass is null where no such band was found.", "While one sign of carrier conducts, the coefficient depends on how the relaxation time changes with energy, and not on its length. The second set of values has scattering in proportion to the density of states, which in doped crystals missed measurements by more, nearly always falling short, and sometimes had the wrong sign. Among undoped semimetals it had the measured sign in CoSi, NbP, NbAs, TaAs and ScAs, but on r²SCAN's bands not in Fe₂VAl.", "Doping only moves the Fermi level in the static crystal's bands, which is crude at 10²¹ per cm³. Phonon drag and polarons are left out, and whether the crystal can be so doped or so heated isn't calculated."], "caution": "Some of these results are doubtful; see the notes after them.", "structure": {"cell": {"a": 5.827, "c": 14.479}, "sites": [["Sn", "2b", 0, 0, 0], ["Nb", "2a", 0, 0, 0.25], ["Nb", "4c", "1/3", "2/3", 0.25], ["S", "12k", 0.3347, 0, 0.1428]], "relaxed_in": "r²SCAN", "starting_structure": "a calculated one from the Materials Project"}, "values": {"net_doping_per_cm3": [1e+18, 1e+19, 1e+20, 1e+21], "seebeck_coefficient_microvolt_per_K": {"300 K": [10, 10, 10, 14], "600 K": [21, 21, 22, 28], "900 K": [32, 32, 32, 41]}, "seebeck_coefficient_with_scattering_by_density_of_states_microvolt_per_K": {"300 K": [0, 0, 0, 3], "600 K": [-1, -1, 0, 4], "900 K": [-2, -2, -2, 3]}, "seebeck_coefficient_by_axis_microvolt_per_K": {"a": {"300 K": [10, 10, 10, 14], "600 K": [20, 20, 21, 28], "900 K": [30, 30, 31, 40]}, "c": {"300 K": [20, 20, 19, null], "600 K": [70, 70, 67, 46], "900 K": [122, 121, 119, 96]}}, "conductivity_over_relaxation_time_1e18_per_ohm_m_s": {"300 K": [120, 120, 120, 110], "600 K": [120, 120, 120, 100], "900 K": [120, 120, 120, 100]}, "conductivity_over_relaxation_time_by_axis_1e18_per_ohm_m_s": {"a": {"300 K": [180, 180, 180, 160], "600 K": [180, 180, 180, 150], "900 K": [180, 180, 170, 150]}, "c": {"300 K": [3.8, 3.8, 3.7, null], "600 K": [4.3, 4.3, 4.2, 3.2], "900 K": [5.2, 5.1, 5.0, 3.5]}}, "undoped_seebeck_coefficient_microvolt_per_K": {"300 K": 10, "600 K": 21, "900 K": 32}, "undoped_seebeck_coefficient_with_scattering_by_density_of_states_microvolt_per_K": {"300 K": 0, "600 K": -1, "900 K": -2}, "undoped_seebeck_coefficient_by_axis_microvolt_per_K": {"a": {"300 K": 10, "600 K": 20, "900 K": 30}, "c": {"300 K": 20, "600 K": 70, "900 K": 122}}, "undoped_conductivity_over_relaxation_time_1e18_per_ohm_m_s": {"300 K": 120, "600 K": 120, "900 K": 120}, "undoped_conductivity_over_relaxation_time_by_axis_1e18_per_ohm_m_s": {"a": {"300 K": 180, "600 K": 180, "900 K": 180}, "c": {"300 K": 3.8, "600 K": 4.3, "900 K": 5.2}}, "undoped_carriers_of_each_sign_per_cm3": {"300 K": 3e+21, "600 K": 3e+21, "900 K": 3e+21}, "fermi_level_above_the_conduction_band_bottom_eV": {"300 K": [0.8, 0.8, 0.81, 0.9], "600 K": [0.81, 0.81, 0.82, 0.9], "900 K": [0.82, 0.82, 0.82, 0.91]}, "conductivity_mass_in_electron_masses": {"300 K": [2.3, 2.3, 2.3, 2.6], "600 K": [2.3, 2.3, 2.3, 2.7], "900 K": [2.3, 2.4, 2.4, 2.7]}, "seebeck_mass_in_electron_masses": {"300 K": [null, null, null, null], "600 K": [null, null, null, null], "900 K": [null, null, null, null]}, "overlap_of_these_bands_eV": 1.77}, "ground_state": {"method": "r²SCAN", "program": "dft", "energy_above_hull_meV_per_atom": 0, "magnetic_order": "none"}, "notes_on_the_results": {"notes": ["The bands are r²SCAN's, corrected by a fit to HSE06's own levels at 48 k-points. Near the edges the fit misses a point that is left out of it by about 6 meV, on average.", "The bands have an overlap of 1.77 eV, against an overlap of 1.50 eV in r²SCAN with spin–orbit coupling. A narrow gap or an overlap can change much with the method, and these results with it. HSE06 was made self-consistent on a thin k-mesh, which can widen a narrow gap by about 0.05 eV.", "The sums count the calculated bands' states within 1.2 eV of the band edges, with BoltzTraP2's limit on the Fermi function's argument (fd._FD_XMAX) set to 60. For the second set, our script finds the mean squared velocity at each energy in bins of 0.005 meV, on up to eight randomly shifted k-meshes.", "BoltzTraP2 interpolated the bands from 1,022 k-points that symmetry leaves distinct, and misses further points in and around the overlap by about 1 meV. The crystal's lattice planes lie up to 14.5 Å apart, so each k-point near a band edge was put on a line of 12 across the zone, at right angles to those planes. As a check, the sums were repeated with lines of half as many, and with a Fourier series that is smoother from one line to the next, and on a coarser mesh of the interpolated bands, each time with other random shifts. That changes the given tables of Seebeck coefficients and conductivities by 4% or less, with a coefficient's size taken as at least 86 μV/K and at most 500. The values along an axis are null wherever it conducts under 2% as well as the best, since the fit's errors of a few meV can exceed the bands' own dispersion along it.", "If the real crystal has a gap, even HSE06 may leave it too narrow or closed, since the structure was relaxed without one, which can move the bonds that set it.", "The undoped crystal's own electrons and holes change the coefficient by 10 μV/K or more up to 10²¹ per cm³ at 300 K, up to 10²¹ at 600 K and up to 10²¹ at 900 K, and the second set's often at heavier doping and lower temperature too. Those values, of which some even have their sign reversed, hang on the overlap, and on giving electrons and holes the same relaxation time.", "The undoped values hang on the overlap, and the coefficient above all on the assumption that electrons and holes have the same relaxation time. At 600 and 900 K the two sets disagree even in its sign, so the bands alone don't settle it.", "The values without an axis are for grains of all orientations side by side. It can conduct under 5% as well along c as it does at best, so the coefficient there is of little use, and a few carriers of the other sign can set it.", "No doping that was calculated gives the coefficient the carriers' own sign, so they have no power factor."]}, "run_times": {"this_property": ["r²SCAN+SOC single point with band energies, 10 runs (20 atoms, 147 k-points): from 19 s (bands at 6 k-points) to 82 s (bands at 81 k-points) on 16 vCPUs (AMD EPYC), summing to 9.5 min.", "Gaussian-process model of a hybrid's correction to the bands, 4 runs: 2 s each on 4 vCPUs (AMD EPYC), summing to 8 s.", "HSE06+SOC single point with band energies, 7 runs (20 atoms, 18 k-points, bands at 6 k-points, light settings): 2.2 to 2.8 min each on 32 vCPUs (AMD EPYC), summing to 18 min.", "r²SCAN+SOC single point with band energies, 8 runs (20 atoms, 147 k-points): from 51 s (bands at 72 k-points) to 11 min (bands at 73 k-points) on 16 vCPUs (Intel Xeon), summing to 28 min.", "BoltzTraP2, band interpolation and Boltzmann transport, 4 runs (20 atoms, 20 bands): from 36 s to 69 s (both of those: 1,022 irreducible k-points) on 4 vCPUs (AMD EPYC), summing to 3.8 min.", "Together these used 20 vCPU-hours."]}}